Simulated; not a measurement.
{"formula": "LiCeP4O12", "space_group": "C2/c", "property": "orbital make-up of the electronic states", "method": {"name": "r²SCAN+U (U = 1 eV on Ce), with Löwdin's projections of the states", "program": "dft", "known_error": "We haven't tested it with a U on an f shell, and without a U another choice of orbitals often changes a share by 10 to 60% of itself, and typically moves a centre by 0.1 eV, or by 0.3 for an early metal's d and 0.7 for a metal's p."}, "notes": ["The DFT code projects the states on free atoms' orbitals, made orthogonal by Löwdin's method, and our own script averages over energy, so counts and shares are approximate.", "A shell's centre is the mean energy of the middle 80% of its filled states, over all its element's atoms, and its marks are the means around their 10% and 90% points. Its count includes its share of the bonds, so a formally empty shell has one too.", "Energies are from the valence-band top, and states are counted down to −12 eV. A shell may have gaps between its marks, so its centre is a mean and needn't be a level. Weight in a distant band can pull a mark far out, and the centre too.", "The U lowers the filled states of the shell that it acts on and raises the empty ones, so these figures depend on its size.", "The shares of the highest filled and the lowest empty state are means over any states that are degenerate with them. Those within 0.3 eV can differ, since a flatter band nearby can outweigh that state.", "The rest of the states lies in shells that aren't named, such as most elements' outer s, or in no orbital, as between the atoms. Most metals' empty p shells aren't projected on, so their neighbours' counts and shares take in part of that weight.", "The d shell of Ce is wide enough to take in part of the neighbours' states, so its weight in the filled states can be too high.", "These states are calculated without spin–orbit coupling, which would split Ce 4f.", "The remaining notes are on the crystal's structure and ground state.", "In our tests on UO₂, CeO₂ and CeF₃, the gap in r²SCAN+U was about 1 to 3 eV too narrow (against the measured gaps in Chen and Kaltsoyannis, J. Phys. Chem. C 126, 11426, 2022; Lukens et al., Chemical Science, 2023; and Itoh et al., Journal of Luminescence, 2009).", "r²SCAN+U can choose the wrong magnetic order, or give one to a crystal that really has none."], "caution": "Some of these results are doubtful; see the notes after them.", "structure": {"cell": {"a": 16.536, "b": 7.1, "c": 9.868, "beta": 126.42}, "sites": [["Li", "4e", 0, 0.1999, 0.25], ["Ce", "4e", 0, 0.6977, 0.25], ["P", "8f", 0.1386, 0.0614, 0.1647], ["P", "8f", 0.1495, 0.3363, 0.5965], ["O", "8f", 0.0653, 0.009, 0.201], ["O", "8f", 0.0752, 0.3953, 0.4175], ["O", "8f", 0.1148, 0.2237, 0.0514], ["O", "8f", 0.1307, 0.3821, 0.7227], ["O", "8f", 0.1615, 0.1129, 0.5906], ["O", "8f", 0.2433, 0.092, 0.3453]], "relaxed_in": "r²SCAN+U (U = 1 eV on Ce)", "starting_structure": "a measured one from the Crystallography Open Database"}, "values": {"filled_shells": {"Ce 5d": {"electrons_per_atom": 1.0, "centre_eV": -6.09, "lower_mark_eV": -8.4, "upper_mark_eV": -3.7}, "Ce 4f": {"electrons_per_atom": 1.2, "centre_eV": -0.21, "lower_mark_eV": -3.4, "upper_mark_eV": 0.0}, "P 3p": {"electrons_per_atom": 1.0, "centre_eV": -7.7, "lower_mark_eV": -11.1, "upper_mark_eV": -4.6}, "O 2p": {"electrons_per_atom": 4.8, "centre_eV": -5.33, "lower_mark_eV": -8.5, "upper_mark_eV": -3.3}}, "shares_within_0.3_eV_of_the_valence_band_top_percent": {"Ce 4f": 99, "O 2p": 1}, "shares_within_0.3_eV_of_the_conduction_band_bottom_percent": {"Ce 4f": 98, "O 2p": 1, "Ce 5d": 1, "the rest": 1}, "shares_of_the_highest_filled_state_percent": {"Ce 4f": 99, "O 2p": 1}, "shares_of_the_lowest_empty_state_percent": {"Ce 4f": 99}, "other_spins_edge_below_the_valence_band_top_eV": 3.09, "other_spins_edge_above_the_conduction_band_bottom_eV": 0.9, "top_and_bottom_have_opposite_spins": false}, "ground_state": {"method": "r²SCAN+U", "program": "dft", "energy_above_hull_meV_per_atom": 0, "magnetic_order": "ferromagnetic", "kind_of_order_is_decided_in_this_method": false}, "notes_on_the_results": {"notes": ["What a shell has below the lowest energy that is counted, as in the 2s bands of N, O and F, is left out, so its count can be short. That limit may run through a band here, so the marks and centres of P 3p may depend on it.", "The remaining notes are on the crystal's structure and ground state.", "The magnetic order is undecided, since the lowest states are too close to rank with confidence.", "The electrons with a U may settle in several states, and this is the lowest that a search found in this cell."]}, "run_times": {"this_property": ["r²SCAN+U single point with density of states (36 atoms, 5×5×5 k-mesh, 10×10×10 k-mesh for the density of states, spin-polarised): 6.3 min on 16 vCPUs (AMD EPYC)."]}}